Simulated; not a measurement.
{"formula": "NaBaAlF6", "space_group": "Pna2_1", "property": "refractive index and optical absorption", "method": {"name": "r²SCAN by independent particles, moved to HSE06's gap, without excitons, local fields, phonons or spin–orbit coupling", "program": "dft", "known_error": "In our tests on 54 crystals with direct gaps over 1.2 eV, it missed the refractive index measured below the gap by 3% on average, while Abbe numbers were about a quarter too high, and absorption near the edge was often only half the measured."}, "notes": ["The onsets rest on HSE06's gap, which is too narrow in such halides, and leave out excitons, which lower a real edge and so take back part of that error. In our tests on five, that gap lay from 1.5 eV under the measured edge of absorption to 0.3 above it.", "The remaining notes are on the crystal's structure and ground state.", "The gap of a halide in r²SCAN is typically 25 to 35% too narrow, by our tests."], "structure": {"cell": {"a": 18.581, "b": 5.417, "c": 9.885}, "sites": [["Na", "4a", 0.0669, 0.2352, 0], ["Na", "4a", 0.1855, 0.742, 0.1007], ["Ba", "4a", 0.1102, 0.7406, 0.7346], ["Ba", "4a", 0.139, 0.2342, 0.3664], ["Al", "4a", 0.0076, 0.7277, 0.1253], ["Al", "4a", 0.2429, 0.2537, 0.9747], ["F", "4a", 0.0309, 0.0129, 0.5341], ["F", "4a", 0.0371, 0.4498, 0.2111], ["F", "4a", 0.054, 0.2157, 0.7632], ["F", "4a", 0.0578, 0.4677, 0.5394], ["F", "4a", 0.0697, 0.6613, 0.9876], ["F", "4a", 0.0764, 0.9241, 0.1924], ["F", "4a", 0.1759, 0.0509, 0.9076], ["F", "4a", 0.1803, 0.3148, 0.1126], ["F", "4a", 0.1946, 0.7035, 0.3375], ["F", "4a", 0.1938, 0.9591, 0.5604], ["F", "4a", 0.2112, 0.5272, 0.888], ["F", "4a", 0.217, 0.4991, 0.5663]], "relaxed_in": "r²SCAN", "starting_structure": "a measured one from the Crystallography Open Database"}, "values": {"refractive_index_at_long_wavelengths": 1.42, "electronic_permittivity": 2.03, "refractive_index_at_589_nm": 1.43, "birefringence_at_long_wavelengths": 0.007, "birefringence_at_589_nm": 0.007, "abbe_number": 110, "onset_of_direct_absorption_at_1_per_μm_eV": 9.76, "onset_above_band_gap_eV": 0.28, "onset_of_direct_absorption_at_10_per_μm_eV": 10.32, "direct_absorption_at_589_nm_per_μm": 0, "efficiency_of_an_ideal_solar_cell_0.5_μm_thick_by_direct_absorption_percent": 0.0}, "ground_state": {"method": "r²SCAN", "program": "dft", "energy_above_hull_meV_per_atom": 2, "magnetic_order": "none"}, "notes_on_the_results": {"notes": ["Every transition is moved up by 1.36 eV, which makes the least direct gap 9.48 eV, as in HSE06. That is also its band gap.", "The transition across r²SCAN's least direct gap, at Γ, is forbidden or nearly so: its Kane energy 2|p|²/m is under 0.01 eV. The first transition at that point whose mean Kane energy is 1 eV or more lies 0.29 eV higher.", "The polarisations' onsets lie close together: their spread, from where one reaches 1 per μm to where all do, is 0.04 eV.", "Up to 16 eV, the mean ε₂, smoothed by 0.1 eV, has peaks of 2.1 at 12.5 eV and 1.3 at 15.4 eV."]}, "run_times": {"this_property": ["HSE06 single point with band energies (72 atoms, 6 k-points, bands at 6 k-points): 64 s on 32 vCPUs (AMD EPYC).", "r²SCAN single point with independent-particle optics (72 atoms, 16 k-points, 8-point k-mesh for the optics, 553 bands, k·p interpolation between the k-points): 2.4 min on 16 vCPUs (AMD EPYC).", "r²SCAN single point with independent-particle optics (72 atoms, 16 k-points, 1 k-point for the optics, 211 empty bands): 1.9 min on 16 vCPUs (Intel Xeon).", "Together these used 1.7 vCPU-hours."]}}